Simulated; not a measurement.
{"formula": "SrMnNiP2", "space_group": "I-4m2", "property": "orbital make-up of the electronic states", "method": {"name": "r²SCAN, with Löwdin's projections of the states", "program": "our DFT code", "known_error": "In our tests on 61 crystals, our DFT code and VASP agreed within 0.05 eV on a centre and 1 point on a share nine times in ten, but another choice of orbitals often changes a share by 10 to 60% of itself, and typically moves a centre by 0.1 eV, or by 0.3 for an early metal's d and 0.7 for a metal's p."}, "notes": ["Our DFT code projects the states on free atoms' orbitals, made orthogonal by Löwdin's method, and our own script averages over energy, so counts and shares are approximate.", "A shell's centre is the mean energy of the middle 80% of its filled states, over all its element's atoms, and its marks are the means around their 10% and 90% points. Its count includes its share of the bonds, so a formally empty shell has one too.", "Energies are from the Fermi level, and states are counted down to −12 eV, or −17 for P 3p. A shell may have gaps between its marks, so its centre is a mean and needn't be a level. Weight in a distant band can pull a mark far out, and the centre too.", "Densities of states are of both spins, and are converged to about 5%, except beside narrow peaks and in dips. Those at the Fermi level are averaged over about 0.1 eV, so beside a steep edge they take in its tail.", "The rest of the states lies in shells that aren't named, such as most elements' outer s, or in no orbital, as between the atoms. Most metals' empty p shells aren't projected on, so their neighbours' counts and shares take in part of that weight.", "The empty d shell of Sr is projected on for the shares, and not for the counts.", "The d shell of Sr is wide enough to take in part of the neighbours' states, so its weight at the Fermi level can be too high.", "The remaining notes are on the crystal's structure and ground state.", "r²SCAN can give a metal moments that are too large, or that the real one lacks, and can choose the wrong order."], "values": {"filled_shells": {"Mn 3d": {"electrons_per_atom": 5.7, "centre_eV": -3.13, "lower_mark_eV": -5.1, "upper_mark_eV": -1.0}, "Ni 3d": {"electrons_per_atom": 8.9, "centre_eV": -2.19, "lower_mark_eV": -4.1, "upper_mark_eV": -0.7}, "P 3p": {"electrons_per_atom": 4.2, "centre_eV": -3.86, "lower_mark_eV": -5.6, "upper_mark_eV": -1.0}}, "states_at_the_fermi_level_per_eV_per_atom": 0.35, "mean_states_per_eV_per_atom_in_ranges_from_the_fermi_level": {"−1.5 to 0 eV": 0.62, "−0.3 to 0 eV": 0.41, "0 to 0.3 eV": 0.39, "0 to 1.5 eV": 0.54}, "shares_at_the_fermi_level_percent": {"P 3p": 33, "Ni 3d": 30, "Mn 3d": 16, "Sr 4d": 12, "the rest": 9}, "states_at_the_fermi_level_per_eV_per_atom_of_its_element": {"Sr 4d": 0.21, "Mn 3d": 0.28, "Ni 3d": 0.53, "P 3p": 0.28}}, "structure": {"cell": {"a": 3.894, "c": 11.815}, "sites": [["Sr", "2a", 0, 0, 0], ["Mn", "2c", 0, 0.5, 0.25], ["Ni", "2d", 0, 0.5, 0.75], ["P", "4e", 0, 0, 0.3542]], "relaxed_in": "r²SCAN", "starting_structure": "a calculated one from the Open Quantum Materials Database"}, "ground_state": {"method": "r²SCAN", "program": "our DFT code", "energy_above_hull_meV_per_atom": 38, "magnetic_order": "ferromagnetic"}, "notes_on_the_results": {"notes": ["Within 1.5 eV of the Fermi level the density of states, per eV and atom and averaged over about 0.1 eV, is highest (1.02) at −0.60 eV. It stays above half of that from −0.97 to −0.28 eV. Within 1.5 eV of the Fermi level it is lowest (0.35) at the Fermi level."]}, "run_times": {"this_property": ["Our DFT code, r²SCAN single point with density of states, 2 runs (5 atoms, 10×10×10 k-mesh, 18×18×18 k-mesh for the density of states, spin-polarised): 41 to 46 s each on 16 vCPUs (AMD EPYC).", "Of these, the runs added for the analysis of the shells (methods run: r²SCAN) used 12 vCPU-minutes.", "Of these, the runs added for the analysis of the Fermi level (methods run: r²SCAN) used 11 vCPU-minutes.", "A calculation may also rest on runs that weren't added for it."]}}